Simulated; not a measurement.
{"series": "The ions of ZrCl(OMe)ₙ, in the gas", "what_changes": "the number of OMe ligands, n", "about": "These values are gathered from the members' own records, and the series may have further members that aren't given here. A pair of members is compared in the methods that have both. The methods disagree on it if two put it in opposite orders, each by more than any stated margin, and it's otherwise too close to tell if one is within that margin. Signs are counted likewise. A percentage is null where the mean size is within the margin. Agreement between methods doesn't show that they're right.", "quantities": [{"quantity": "the vertical ionisation energy, in eV", "methods_and_checks": ["Single points in PySCF, in a triple-zeta basis with diffuse functions (quadruple zeta for CCSD(T)), on ωB97X-D3(BJ) structures, with a shared spin–orbit shift and, unless the value is vertical, zero-point energy. A member may never have been made. The check that follows covers only the members that are marked as within it. On 24 measured vertical ionisation energies of transition metals' compounds (d⁰ and d¹⁰ halides and oxides, metallocenes and two carbonyls), ωB97M-V is off by a mean of 0.22 eV (2.3%), which passes the limit of 5% that was set beforehand, as do its trends."], "members": [{"member": "ZrCl", "note": "It's within the check. The doublet of ZrCl lies too close to its quartet to be sure of its spin.", "ωB97M-V": 6.63, "PBE0-D3(BJ)": 6.76, "r²SCAN-D4": 6.79, "B2GP-PLYP-D3(BJ)": 6.58, "CCSD(T)": 6.61}, {"member": "ZrCl(OMe)", "note": "The lowest state of ZrCl(OMe)⁺ at the neutral's structure differs from the neutral's by more than one electron's orbital, so a spectrum's first strong band may be another's. The singlet of ZrCl(OMe) lies too close to its triplet to be sure of its spin.", "ωB97M-V": 6.68, "PBE0-D3(BJ)": 6.81, "r²SCAN-D4": 6.84, "B2GP-PLYP-D3(BJ)": 6.76, "CCSD(T)": 6.84}, {"member": "ZrCl(OMe)2", "ωB97M-V": 6.7, "PBE0-D3(BJ)": 6.7, "r²SCAN-D4": 6.67, "B2GP-PLYP-D3(BJ)": 6.63, "CCSD(T)": 6.7}, {"member": "ZrCl(OMe)3", "ωB97M-V": 10.21, "PBE0-D3(BJ)": 9.62, "r²SCAN-D4": 9.18, "B2GP-PLYP-D3(BJ)": 9.97}], "agreement": {"margin": 0.05, "all methods": {"on_each_member's_sign": {"agree": 4, "disagree": 0}, "on_each_pair's_order": {"agree": 3, "disagree": 1, "too_close_to_tell": 2}}, "PBE0-D3(BJ) against ωB97M-V": {"on_each_member's_sign": {"agree": 4, "disagree": 0}, "on_each_pair's_order": {"agree": 3, "disagree": 1, "too_close_to_tell": 2}, "mean_difference": -0.0825, "mean_absolute_difference_as_percent_of_the_mean_size": 2.8, "mean_absolute_difference_in_changes_between_members_as_percent_of_their_mean_size": 21.3}, "r²SCAN-D4 against ωB97M-V": {"on_each_member's_sign": {"agree": 4, "disagree": 0}, "on_each_pair's_order": {"agree": 3, "disagree": 1, "too_close_to_tell": 2}, "mean_difference": -0.185, "mean_absolute_difference_as_percent_of_the_mean_size": 4.6, "mean_absolute_difference_in_changes_between_members_as_percent_of_their_mean_size": 34.9}, "B2GP-PLYP-D3(BJ) against ωB97M-V": {"on_each_member's_sign": {"agree": 4, "disagree": 0}, "on_each_pair's_order": {"agree": 3, "disagree": 0, "too_close_to_tell": 3}, "mean_difference": -0.07, "mean_absolute_difference_as_percent_of_the_mean_size": 1.5, "mean_absolute_difference_in_changes_between_members_as_percent_of_their_mean_size": 9.1}, "CCSD(T) against ωB97M-V": {"on_each_member's_sign": {"agree": 3, "disagree": 0}, "on_each_pair's_order": {"agree": 1, "disagree": 0, "too_close_to_tell": 2}, "mean_difference": 0.0467, "mean_absolute_difference_as_percent_of_the_mean_size": 0.9, "mean_absolute_difference_in_changes_between_members_as_percent_of_their_mean_size": null}}}, {"quantity": "the adiabatic ionisation energy, in eV", "methods_and_checks": ["Single points in PySCF, in a triple-zeta basis with diffuse functions (quadruple zeta for CCSD(T)), on ωB97X-D3(BJ) structures, with a shared spin–orbit shift and, unless the value is vertical, zero-point energy. A member may never have been made. Each ion has the lowest form that any start reached. Other isomers weren't searched for, and may lie lower. The check that follows covers only the members that are marked as within it. On 23 measured adiabatic ionisation energies of transition metals' compounds (small oxides, carbonyls, Cp compounds and three monofluorides), ωB97M-V is off by a mean of 0.22 eV (2.9%), which passes the limit of 5% that was set beforehand, as do its trends."], "members": [{"member": "ZrCl", "note": "The doublet of ZrCl lies too close to its quartet to be sure of its spin.", "ωB97M-V": 6.52, "PBE0-D3(BJ)": 6.62, "r²SCAN-D4": 6.67, "B2GP-PLYP-D3(BJ)": 6.46, "CCSD(T)": 6.48}, {"member": "ZrCl(OMe)", "note": "The singlet of ZrCl(OMe) lies too close to its triplet to be sure of its spin.", "ωB97M-V": 6.4, "PBE0-D3(BJ)": 6.44, "r²SCAN-D4": 6.41, "B2GP-PLYP-D3(BJ)": 6.41, "CCSD(T)": 6.45}, {"member": "ZrCl(OMe)2", "ωB97M-V": 6.49, "PBE0-D3(BJ)": 6.46, "r²SCAN-D4": 6.43, "B2GP-PLYP-D3(BJ)": 6.42, "CCSD(T)": 6.49}, {"member": "ZrCl(OMe)3", "ωB97M-V": 9.46, "PBE0-D3(BJ)": 9.29, "r²SCAN-D4": 9.14, "B2GP-PLYP-D3(BJ)": 9.52}], "agreement": {"margin": 0.05, "all methods": {"on_each_member's_sign": {"agree": 4, "disagree": 0}, "on_each_pair's_order": {"agree": 3, "disagree": 0, "too_close_to_tell": 3}}, "PBE0-D3(BJ) against ωB97M-V": {"on_each_member's_sign": {"agree": 4, "disagree": 0}, "on_each_pair's_order": {"agree": 4, "disagree": 0, "too_close_to_tell": 2}, "mean_difference": -0.015, "mean_absolute_difference_as_percent_of_the_mean_size": 1.2, "mean_absolute_difference_in_changes_between_members_as_percent_of_their_mean_size": 9.6}, "r²SCAN-D4 against ωB97M-V": {"on_each_member's_sign": {"agree": 4, "disagree": 0}, "on_each_pair's_order": {"agree": 4, "disagree": 0, "too_close_to_tell": 2}, "mean_difference": -0.055, "mean_absolute_difference_as_percent_of_the_mean_size": 1.9, "mean_absolute_difference_in_changes_between_members_as_percent_of_their_mean_size": 16.1}, "B2GP-PLYP-D3(BJ) against ωB97M-V": {"on_each_member's_sign": {"agree": 4, "disagree": 0}, "on_each_pair's_order": {"agree": 3, "disagree": 0, "too_close_to_tell": 3}, "mean_difference": -0.015, "mean_absolute_difference_as_percent_of_the_mean_size": 0.7, "mean_absolute_difference_in_changes_between_members_as_percent_of_their_mean_size": 5.0}, "CCSD(T) against ωB97M-V": {"on_each_member's_sign": {"agree": 3, "disagree": 0}, "on_each_pair's_order": {"agree": 0, "disagree": 0, "too_close_to_tell": 3}, "mean_difference": 0.00333, "mean_absolute_difference_as_percent_of_the_mean_size": 0.5, "mean_absolute_difference_in_changes_between_members_as_percent_of_their_mean_size": 75.0}}}, {"quantity": "the adiabatic electron affinity, in eV", "methods_and_checks": ["Single points in PySCF, in a triple-zeta basis with diffuse functions (quadruple zeta for CCSD(T)), on ωB97X-D3(BJ) structures, with a shared spin–orbit shift and, unless the value is vertical, zero-point energy. A member may never have been made. Each ion has the lowest form that any start reached. Other isomers weren't searched for, and may lie lower. The check that follows covers only the members that are marked as within it. On 36 measured adiabatic electron affinities of transition metals' compounds (mostly oxides and carbonyls, with only two halides), ωB97M-V is off by a mean of 0.20 eV (9.8%), which passes the limit of 12% that was set beforehand, as do its trends."], "members": [{"member": "ZrCl", "note": "The doublet of ZrCl lies too close to its quartet to be sure of its spin. In the reference determinant of B2GP-PLYP-D3(BJ), ZrCl⁻ is a mixture of spins (⟨S²⟩ is 2.22, against 2.00 for a pure triplet), which makes B2GP-PLYP-D3(BJ) less sure.", "ωB97M-V": 1.13, "PBE0-D3(BJ)": 0.95, "r²SCAN-D4": 0.9, "B2GP-PLYP-D3(BJ)": 1.08, "CCSD(T)": 1.3}, {"member": "ZrCl(OMe)", "note": "The singlet of ZrCl(OMe) lies too close to its triplet to be sure of its spin.", "ωB97M-V": 1.12, "PBE0-D3(BJ)": 0.88, "r²SCAN-D4": 0.77, "B2GP-PLYP-D3(BJ)": 1.05, "CCSD(T)": 1.17}, {"member": "ZrCl(OMe)2", "ωB97M-V": 0.56, "PBE0-D3(BJ)": 0.47, "r²SCAN-D4": 0.42, "B2GP-PLYP-D3(BJ)": 0.57, "CCSD(T)": 0.68}, {"member": "ZrCl(OMe)3", "note": "In ωB97M-V the anion lies above the neutral and a free electron, so it's at best metastable.", "ωB97M-V": -0.02, "PBE0-D3(BJ)": -0.02, "r²SCAN-D4": 0.07, "B2GP-PLYP-D3(BJ)": -0.13}], "agreement": {"margin": 0.05, "all methods": {"on_each_member's_sign": {"agree": 3, "disagree": 1}, "on_each_pair's_order": {"agree": 5, "disagree": 0, "too_close_to_tell": 1}}, "PBE0-D3(BJ) against ωB97M-V": {"on_each_member's_sign": {"agree": 3, "disagree": 0, "too_close_to_tell": 1}, "on_each_pair's_order": {"agree": 5, "disagree": 0, "too_close_to_tell": 1}, "mean_difference": -0.128, "mean_absolute_difference_as_percent_of_the_mean_size": 18.0, "mean_absolute_difference_in_changes_between_members_as_percent_of_their_mean_size": 20.2}, "r²SCAN-D4 against ωB97M-V": {"on_each_member's_sign": {"agree": 3, "disagree": 0, "too_close_to_tell": 1}, "on_each_pair's_order": {"agree": 5, "disagree": 0, "too_close_to_tell": 1}, "mean_difference": -0.158, "mean_absolute_difference_as_percent_of_the_mean_size": 28.6, "mean_absolute_difference_in_changes_between_members_as_percent_of_their_mean_size": 35.2}, "B2GP-PLYP-D3(BJ) against ωB97M-V": {"on_each_member's_sign": {"agree": 3, "disagree": 0, "too_close_to_tell": 1}, "on_each_pair's_order": {"agree": 5, "disagree": 0, "too_close_to_tell": 1}, "mean_difference": -0.055, "mean_absolute_difference_as_percent_of_the_mean_size": 8.5, "mean_absolute_difference_in_changes_between_members_as_percent_of_their_mean_size": 9.5}, "CCSD(T) against ωB97M-V": {"on_each_member's_sign": {"agree": 3, "disagree": 0}, "on_each_pair's_order": {"agree": 2, "disagree": 0, "too_close_to_tell": 1}, "mean_difference": 0.113, "mean_absolute_difference_as_percent_of_the_mean_size": 12.1, "mean_absolute_difference_in_changes_between_members_as_percent_of_their_mean_size": 21.1}}}, {"quantity": "the peak of the total cross section for ionisation by electrons, in Å²", "methods_and_checks": ["The binary-encounter-Bethe (BEB) model, on PySCF's Hartree–Fock orbitals with its threshold moved to DFT's ionisation energy, or on G₀W₀'s levels from ωB97X-D3(BJ). Both have core potentials beyond Ne. On 1 measured peak cross section of a transition metal's compound, BEB on Hartree–Fock's levels is off by 0.30 Å² (2.0%), but that is too few to judge."], "members": [{"member": "ZrCl", "note": "The doublet of ZrCl lies too close to its quartet to be sure of its spin.", "BEB on Hartree–Fock's levels": 10.3, "BEB on G₀W₀'s levels": 10.7}, {"member": "ZrCl(OMe)", "note": "The singlet of ZrCl(OMe) lies too close to its triplet to be sure of its spin.", "BEB on Hartree–Fock's levels": 12.4, "BEB on G₀W₀'s levels": 14.1}, {"member": "ZrCl(OMe)2", "BEB on Hartree–Fock's levels": 15.9, "BEB on G₀W₀'s levels": 18.2}, {"member": "ZrCl(OMe)3", "BEB on Hartree–Fock's levels": 19.4, "BEB on G₀W₀'s levels": 22.5}], "agreement": {"BEB on G₀W₀'s levels against BEB on Hartree–Fock's levels": {"on_each_member's_sign": {"agree": 4, "disagree": 0}, "on_each_pair's_order": {"agree": 6, "disagree": 0}, "mean_difference": 1.87, "mean_absolute_difference_as_percent_of_the_mean_size": 12.9, "mean_absolute_difference_in_changes_between_members_as_percent_of_their_mean_size": 28.2}}}, {"quantity": "the mean static electronic polarisability, in Å³", "methods_and_checks": ["ωB97M-V without its VV10 term, in PySCF, with all electrons in x2c-TZVPPall and diffuse functions. The polarisability is the electronic part alone, from the dipole in small static fields. The check that follows covers only the members that are marked as within it. On 16 measured polarisabilities (of hydrides, halides, three metallocenes and OsO4), ωB97M-V is off by a mean of 0.31 Å³ (3.6%), which passes the limit of 6% that was set beforehand, as do its trends."], "members": [{"member": "ZrCl", "note": "The doublet of ZrCl lies too close to its quartet to be sure of its spin.", "ωB97M-V": 17.8}, {"member": "ZrCl(OMe)", "note": "The singlet of ZrCl(OMe) lies too close to its triplet to be sure of its spin.", "ωB97M-V": 15.9}, {"member": "ZrCl(OMe)2", "ωB97M-V": 14.9}, {"member": "ZrCl(OMe)3", "ωB97M-V": 16.4}]}]}